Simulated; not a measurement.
{"material": "amorphous Fe₈₁B₁₂Ni₇", "nominal_atomic_percent": {"B": 12.0, "Fe": 81.0, "Ni": 7.0}, "how_its_cells_were_made": "The learned potential PET-OMat-S 1.0 cooled 4 melts of about 100 atoms (starting temperature 2600 K) at 71 to 72 K/ps, with its pressure corrected to DFT's, to 45% of their starting temperature, and then to 300 K in a few ps. VASP, in r²SCAN at one k-point, with collinear spin from a ferromagnetic start, then relaxed each glass's atoms and volume at 0 K. So fast a quench leaves more disorder than a real glass has, and the composition may really crystallise or unmix.", "cell": "Number 3 of 4. One cell's values scatter about the glass's.", "atoms_in_the_cell": {"B": 12, "Fe": 81, "Ni": 7}, "structure": {"method": "A learned potential's quench, relaxed in r²SCAN by VASP.", "cubic_cell_side_angstrom": 10.365, "positions_angstrom": {"B": [[0.72, 2.02, 6.42], [4.37, 8.23, 6.75], [7.82, 0.28, 4.53], [5.4, 5.27, 3.95], [7.93, 3.78, 4.67], [1.39, 3.98, 9.21], [3.98, 3.68, 0.48], [5.76, 7.36, 9.35], [7.04, 6.29, 6.45], [9.2, 7.3, 9.97], [0.8, 9.49, 1.45], [8.5, 1.03, 1.19]], "Fe": [[1.79, 7.31, 8.68], [2.01, 9.67, 9.97], [4.52, 2.16, 6.49], [9.66, 6.63, 4.35], [3.53, 0.81, 8.42], [0.79, 0.57, 8.08], [7.65, 2.07, 9.82], [0.93, 4.99, 5.01], [6.37, 0.69, 8.09], [7.82, 9.98, 6.58], [0.44, 4.4, 0.75], [8.3, 4.26, 9.02], [9.42, 4.42, 3.3], [3.54, 8.81, 4.8], [7.39, 10.04, 2.58], [7.84, 7.69, 2.69], [9.26, 6.15, 1.43], [8.42, 2.01, 3.45], [2.31, 3.15, 5.44], [6.46, 8.81, 4.73], [1.98, 0.86, 1.91], [10.14, 8.56, 8.55], [3.36, 1.16, 4.03], [2.72, 6.95, 6.24], [9.69, 3.06, 5.32], [8.55, 4.86, 6.41], [8.82, 2.12, 7.52], [2.28, 2.35, 0.0], [5.07, 1.95, 9.83], [3.55, 7.86, 0.0], [6.57, 3.6, 3.15], [4.87, 5.87, 0.17], [6.32, 8.01, 7.33], [8.77, 0.18, 8.93], [4.08, 6.67, 8.22], [1.62, 7.41, 4.23], [0.03, 5.69, 9.18], [4.05, 3.99, 8.84], [5.16, 6.66, 5.62], [7.53, 8.55, 9.23], [3.14, 6.6, 2.08], [4.97, 9.82, 2.73], [6.33, 3.15, 7.92], [2.22, 2.63, 7.8], [2.25, 0.61, 6.07], [2.54, 5.36, 10.35], [4.9, 9.25, 8.87], [9.8, 0.2, 2.65], [0.2, 3.83, 7.39], [6.15, 3.92, 0.22], [4.95, 10.2, 6.26], [7.37, 6.27, 10.32], [2.1, 5.16, 7.68], [2.72, 8.9, 2.17], [7.36, 5.96, 4.35], [4.25, 2.19, 1.95], [10.14, 2.68, 9.54], [6.17, 5.5, 8.17], [4.43, 4.66, 2.21], [8.34, 3.69, 1.21], [2.72, 9.12, 7.52], [4.1, 0.1, 0.62], [3.29, 5.54, 4.3], [0.09, 0.58, 0.2], [2.19, 3.55, 2.67], [0.89, 1.88, 4.03], [9.8, 0.59, 5.55], [4.04, 4.6, 6.54], [6.72, 10.3, 0.2], [5.19, 7.3, 3.2], [5.84, 1.18, 4.15], [6.22, 4.29, 5.72], [7.28, 2.03, 5.79], [0.68, 8.8, 6.16], [6.55, 1.75, 1.68], [10.33, 2.39, 1.78], [1.03, 5.73, 2.6], [1.28, 9.82, 3.99], [0.92, 7.49, 0.54], [8.6, 7.73, 6.22], [0.23, 6.47, 6.81]], "Ni": [[4.42, 3.35, 4.26], [9.03, 9.03, 4.39], [0.01, 8.09, 2.62], [8.4, 6.58, 8.16], [6.64, 5.71, 2.04], [9.03, 8.99, 0.73], [5.84, 8.15, 0.95]]}}, "density": {"method": "The volume that VASP's r²SCAN gave after the learned potential's quench.", "known_error": "Against 31 measured amorphous metals it was 3% high on average, and its root-mean-square error in a change was 9%.", "g_per_cm3": 7.55}}